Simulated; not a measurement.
{"formula": "Mg3CdO4", "space_group": "Pmn2_1", "property": "effective masses", "method": {"name": "r²SCAN without spin–orbit coupling or phonons, as the bare bands' conductivity masses, averaged over each edge's carriers at 300 K", "program": "The DFT code and BoltzTraP2 26.3.1", "known_error": "In our tests against HSE06 with spin–orbit coupling, r²SCAN's mean masses were 8% off for the electrons of 12 semiconductors and 13% off for the holes of nine, which were mostly too light."}, "notes": ["A carrier's mass is the harmonic mean over directions.", "The distance to the next band is the least at one k-point, among the states within 0.1 eV of the edge.", "Coordinates of k are in the reciprocal axes of the conventional cell.", "The remaining notes are on the crystal's structure and ground state.", "The gap in r²SCAN is typically 20 to 30% too narrow, by our tests."], "caution": "The crystal's structure or ground state is in some doubt; see the notes after the results.", "structure": {"cell": {"a": 6.705, "b": 5.798, "c": 5.269}, "sites": [["Mg", "2a", 0, 0.1748, 0], ["Mg", "4b", 0.2488, 0.6642, 0.0006], ["Cd", "2a", 0, 0.8355, 0.5057], ["O", "2a", 0, 0.1978, 0.6256], ["O", "2a", 0, 0.8402, 0.0797], ["O", "4b", 0.2311, 0.3457, 0.127]], "relaxed_in": "r²SCAN", "starting_structure": "a calculated one from the Alexandria database"}, "values": {"electron_mass_mₑ": 0.35, "electron_masses_by_direction_mₑ": {"along a": 0.34, "along c": 0.34, "along b": 0.36}, "electron_density_of_states_mass_mₑ": 0.34, "effective_density_of_conduction_states_at_300_K_per_cm3": 5e+18, "conduction_bottom_at": "Γ", "distance_to_the_next_conduction_band_eV": 3.08, "hole_mass_mₑ": 2.7, "hole_masses_by_direction_mₑ": {"along c": 1.1, "along a": 7.7, "along b": 11}, "hole_density_of_states_mass_mₑ": 7.5, "effective_density_of_valence_states_at_300_K_per_cm3": 5.1e+20, "valence_top_at": "zone-boundary point k = (0.5, 0, 0.5)", "distance_to_the_next_valence_band_eV": 0.0}, "ground_state": {"method": "r²SCAN", "program": "dft", "energy_above_hull_meV_per_atom": 106, "magnetic_order": "none"}, "notes_on_the_results": {"notes": ["Two bands meet at the valence top.", "The remaining notes are on the crystal's structure and ground state.", "Another structure of this formula, one built by analogy with a form of Ca₃CdO₄, in space group Cmmm, lies 29 meV per atom below the crystal."]}, "run_times": {"this_property": ["r²SCAN single point with band energies, 2 runs (16 atoms, 48 k-points): 11 s (bands at 1 k-point) and 22 s (bands at 56 k-points) on 4 vCPUs (AMD EPYC).", "r²SCAN single point with band energies, 5 runs (16 atoms, 48 k-points): from 11 s (bands at 171 k-points) to 19 s (bands at 320 k-points) on 16 vCPUs (AMD EPYC), summing to 76 s.", "BoltzTraP2, band interpolation and Boltzmann transport (16 atoms, 7 bands, 720 irreducible k-points): 34 s on 4 vCPUs (AMD EPYC).", "Together these used 25 vCPU-minutes."]}}